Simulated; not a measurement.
{"formula": "Cs3LaDy2Se6", "space_group": "C2/m", "property": "electric field gradients and quadrupole couplings", "method": {"name": "r²SCAN+rVV10", "program": "our DFT code", "known_error": "In our tests on 74 crystals, 83 quadrupole couplings of various elements lay typically 10% from the measured ones, and within 25% four times in five, though small ones can be far off."}, "notes": ["The gradients are for atoms at rest. Vzz is the tensor's principal value of largest size. A coupling is the size of eQVzz/h, for the isotope's tabulated quadrupole moment Q (Stone, IAEA, INDC(NDS)-0833, 2021). A site's number counts its element's sites in the structure's order.", "Any hyperfine field from the 4f moments of Dy is left out.", "The remaining notes are on the crystal's structure and ground state.", "Dy is calculated as trivalent, with its 4f electrons held in the core, so their moment and levels are left out. Its PAW file is pslibrary's, regenerated with an added f projector that was set by agreement with VASP.", "The gap in r²SCAN+rVV10 is usually too narrow, but the 4f levels that are left out, above all Pr's and Tb's, can really lie inside a wide gap, and make the real one narrower still."], "values": {"sites": {"Cs1": {"Vzz_1e21_V_per_m2": -14.3, "asymmetry": 0.04, "isotope": "133Cs", "quadrupole_coupling_size_MHz": 1.18, "highest_NQR_line_MHz": 0.254}, "Cs2": {"Vzz_1e21_V_per_m2": -14.1, "asymmetry": 0.0, "isotope": "133Cs", "quadrupole_coupling_size_MHz": 1.17, "highest_NQR_line_MHz": 0.25}, "La": {"Vzz_1e21_V_per_m2": 5.35, "asymmetry": 0.07, "Vzz_axis": "at 60° to its shortest bond (to Se)", "isotope": "139La", "quadrupole_coupling_size_MHz": 26.6, "highest_NQR_line_MHz": 5.71}, "Dy": {"Vzz_1e21_V_per_m2": null}, "Se1": {"Vzz_1e21_V_per_m2": -1.96, "asymmetry": 0.53}, "Se2": {"Vzz_1e21_V_per_m2": -1.95, "asymmetry": 0.39}}}, "structure": {"cell": {"a": 7.424, "b": 12.855, "c": 8.68, "beta": 106.57}, "sites": [["Cs", "2a", 0, 0, 0], ["Cs", "4g", 0, 0.3362, 0], ["La", "2d", 0, 0.5, 0.5], ["Dy", "4h", 0, 0.167, 0.5], ["Se", "4i", 0.2165, 0, 0.6876], ["Se", "8j", 0.2361, 0.327, 0.689]], "relaxed_in": "r²SCAN+rVV10", "starting_structure": "a calculated one from the Alexandria database"}, "ground_state": {"method": "r²SCAN+rVV10", "program": "our DFT code", "energy_above_hull_meV_per_atom": 8, "magnetic_order_without_4f_moments": "none"}, "notes_on_the_results": {"notes": ["In 10²¹ V/m², Vzz comes out as +2.78 (asymmetry 0.07) at Dy. That isn't given as a value, since the 4f electrons are frozen as a round shell, which leaves out their own gradient."]}, "run_times": {"this_property": ["Our DFT code, r²SCAN+rVV10 single point with electric field gradients (12 atoms, 100 k-points): 45 s on 16 vCPUs (Intel Xeon)."]}}